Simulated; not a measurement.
{"formula": "Pr2Ni5B4", "space_group": "C2/m", "property": "plasma frequency and Fermi velocity", "method": {"name": "r²SCAN", "program": "Our DFT code and BoltzTraP2 26.3.1", "known_error": "In our tests on 28 metals, its plasma frequencies missed the measured ones by 13% in the median and were mostly too high, most of all in the magnets Fe and FeSn, at 1.7 and 2.6 times the measured."}, "notes": ["BoltzTraP2 interpolated the bands from 409 irreducible k-points. The sums over the Fermi surface are at 300 K, without spin–orbit coupling. The plasma frequency is Drude's, unscreened. All electrons are taken to have one mean free path λ, which isn't calculated. Correlations that make electrons heavier are left out.", "The remaining notes are on the crystal's structure and ground state.", "Pr is calculated as trivalent, with its 4f electrons held in the core, so their moment and levels are left out. Its PAW file is pslibrary's, regenerated with an added f projector that was set by agreement with VASP."], "values": {"plasma_frequency_eV": 3.0, "rms_fermi_velocity_1e5_m_per_s": 3.07, "resistivity_times_mean_free_path_1e-16_ohm_m2": 18.3, "lowest_plasma_frequency_eV": 2.18, "highest_plasma_frequency_eV": 3.64, "resistivity_times_mean_free_path_along_best_axis_1e-16_ohm_m2": 13.7, "resistivity_times_mean_free_path_along_worst_axis_1e-16_ohm_m2": 30.6}, "structure": {"cell": {"a": 9.751, "b": 5.1, "c": 6.774, "beta": 125.49}, "sites": [["Pr", "4i", 0.2743, 0, 0.8518], ["Ni", "2a", 0, 0, 0], ["Ni", "8j", 0.0763, 0.253, 0.3734], ["B", "4i", 0.2207, 0, 0.3403], ["B", "4i", 0.4017, 0, 0.3619]], "relaxed_in": "r²SCAN", "starting_structure": "a calculated one from the Materials Project"}, "ground_state": {"method": "r²SCAN", "program": "our DFT code", "energy_above_hull_meV_per_atom": 0, "magnetic_order_without_4f_moments": "none"}, "notes_on_the_results": {"notes": ["The plasma frequency is 3.64 eV at 5° from a, 3.00 along b and 2.18 at 5° from the normal to the ab plane, with a root mean square of 3.00. On their own k-mesh, these sums have 0.46 states per eV and atom at the Fermi level.", "The resistivity times λ is 13.7 × 10⁻¹⁶ Ω m² at 11° from a, 17.1 along b and 30.6 at 11° from the normal to the ab plane, with a harmonic mean of 18.3."]}, "run_times": {"this_property": ["Our DFT code, r²SCAN single point with band energies, 3 runs (11 atoms, 320 k-points): from 12 s (bands at 160 k-points) to 21 s (bands at 320 k-points) on 16 vCPUs (AMD EPYC), summing to 48 s.", "BoltzTraP2, band interpolation and Boltzmann transport, 2 runs (11 atoms): 3 s (5 bands, 160 irreducible k-points) and 3 s (6 bands, 409 irreducible k-points) on 4 vCPUs (Intel Xeon).", "Together these used 13 vCPU-minutes."]}}